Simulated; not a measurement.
{"formula": "Ta5NbRu4", "space_group": "C2/m", "property": "orbital make-up of the electronic states", "method": {"name": "r²SCAN, with Löwdin's projections of the states", "program": "our DFT code", "known_error": "In our tests on 61 crystals, our DFT code and VASP agreed within 0.05 eV on a centre and 1 point on a share nine times in ten, but another choice of orbitals often changes a share by 10 to 60% of itself, and typically moves a centre by 0.1 eV, or by 0.3 for an early metal's d and 0.7 for a metal's p."}, "notes": ["Our DFT code projects the states on free atoms' orbitals, made orthogonal by Löwdin's method, and our own script averages over energy, so counts and shares are approximate.", "A shell's centre is the mean energy of the middle 80% of its filled states, over all its element's atoms, and its marks are the means around their 10% and 90% points. Its count includes its share of the bonds, so a formally empty shell has one too.", "Energies are from the Fermi level, and states are counted down to −12 eV, or −17 for Ta 5d and Nb 4d. A shell may have gaps between its marks, so its centre is a mean and needn't be a level. Weight in a distant band can pull a mark far out, and the centre too.", "Densities of states are of both spins, and are converged to about 5%, except beside narrow peaks and in dips. Those at the Fermi level are averaged over about 0.1 eV, so beside a steep edge they take in its tail.", "The rest of the states lies in shells that aren't named, such as most elements' outer s, or in no orbital, as between the atoms. Most metals' empty p shells aren't projected on, so their neighbours' counts and shares take in part of that weight.", "These states are calculated without spin–orbit coupling, which would split Ta 5d."], "values": {"filled_shells": {"Ta 5d": {"electrons_per_atom": 3.9, "centre_eV": -3.21, "lower_mark_eV": -5.4, "upper_mark_eV": -1.0}, "Nb 4d": {"electrons_per_atom": 4.1, "centre_eV": -3.18, "lower_mark_eV": -5.4, "upper_mark_eV": -1.0}, "Ru 4d": {"electrons_per_atom": 7.3, "centre_eV": -3.64, "lower_mark_eV": -5.4, "upper_mark_eV": -1.8}}, "states_at_the_fermi_level_per_eV_per_atom": 0.7, "mean_states_per_eV_per_atom_in_ranges_from_the_fermi_level": {"−1.5 to 0 eV": 0.47, "−0.3 to 0 eV": 0.42, "0 to 0.3 eV": 1.22, "0 to 1.5 eV": 1.34}, "shares_at_the_fermi_level_percent": {"Ta 5d": 41, "Ru 4d": 38, "Nb 4d": 13, "the rest": 7}, "states_at_the_fermi_level_per_eV_per_atom_of_its_element": {"Ta 5d": 0.58, "Nb 4d": 0.93, "Ru 4d": 0.68}}, "structure": {"cell": {"a": 13.55, "b": 4.497, "c": 5.477, "beta": 105.66}, "sites": [["Ta", "2a", 0, 0, 0], ["Ta", "4i", 0.1997, 0, 0.2981], ["Ta", "4i", 0.401, 0, 0.1016], ["Nb", "2c", 0, 0, 0.5], ["Ru", "4i", 0.2038, 0, 0.8017], ["Ru", "4i", 0.3962, 0, 0.5907]], "relaxed_in": "r²SCAN", "starting_structure": "a calculated one from the Alexandria database"}, "ground_state": {"method": "r²SCAN", "program": "our DFT code", "energy_above_hull_meV_per_atom": 55, "magnetic_order": "none"}, "notes_on_the_results": {"notes": ["Within 1.5 eV of the Fermi level the density of states, per eV and atom and averaged over about 0.1 eV, is highest (1.48) at +0.55 eV. Within 1.5 eV of the Fermi level it is lowest (0.29) at −0.60 eV."]}, "run_times": {"this_property": ["Our DFT code, r²SCAN single point with density of states (10 atoms, 448 k-points, 3,328-point k-mesh for the density of states): 61 s on 16 vCPUs (AMD EPYC)."]}}